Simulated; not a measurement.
{"formula": "La6MoO12", "space_group": "R-3", "property": "Seebeck coefficient against doping and temperature", "of": {"carriers": "electrons"}, "method": {"name": "Boltzmann equation at a constant relaxation time, on r²SCAN's bands with spin–orbit coupling", "program": "The DFT code and BoltzTraP2 26.3.1"}, "notes": ["BoltzTraP2 interpolated the bands from 48 k-points that symmetry leaves distinct, and misses further points near the edges by about 4 meV.", "Each mass is that of one parabolic band with as many electrons and the same conductivity or Seebeck coefficient.", "The values without an axis are for grains of all orientations side by side.", "While one sign of carrier conducts, the coefficient depends on how the relaxation time changes with energy, and not on its length. The second set of values has scattering in proportion to the density of states, which in doped crystals missed measurements by more, nearly always falling short, and sometimes had the wrong sign.", "Doping only moves the Fermi level in the static crystal's bands, which is crude at 10²¹ per cm³. Phonon drag and polarons are left out, and whether the crystal can be so doped or so heated isn't calculated.", "The remaining notes are on the crystal's structure and ground state.", "The gap in r²SCAN is typically 20 to 30% too narrow, by our tests."], "caution": "Some of these results are doubtful; see the notes after them.", "values": {"net_doping_per_cm3": [1e+18, 1e+19, 1e+20, 1e+21], "seebeck_coefficient_microvolt_per_K": {"300 K": [-756, -558, -359, -153], "600 K": [-784, -585, -386, -183], "900 K": [-804, -606, -407, -205]}, "seebeck_coefficient_with_scattering_by_density_of_states_microvolt_per_K": {"300 K": [-758, -559, -361, -161], "600 K": [-791, -592, -393, -190], "900 K": [-809, -611, -412, -210]}, "seebeck_coefficient_by_axis_microvolt_per_K": {"a": {"300 K": [-768, -569, -370, -164], "600 K": [-789, -590, -391, -187], "900 K": [-806, -608, -409, -207]}, "c": {"300 K": [-744, -545, -346, -139], "600 K": [-778, -580, -381, -178], "900 K": [-801, -603, -404, -203]}}, "conductivity_over_relaxation_time_1e18_per_ohm_m_s": {"300 K": [0.0014, 0.014, 0.14, 1.2], "600 K": [0.00073, 0.0073, 0.072, 0.64], "900 K": [0.00047, 0.0047, 0.046, 0.42]}, "conductivity_over_relaxation_time_by_axis_1e18_per_ohm_m_s": {"a": {"300 K": [0.0011, 0.011, 0.11, 0.99], "600 K": [0.00061, 0.0061, 0.06, 0.54], "900 K": [0.0004, 0.004, 0.039, 0.36]}, "c": {"300 K": [0.002, 0.02, 0.2, 1.6], "600 K": [0.00096, 0.0096, 0.095, 0.83], "900 K": [0.0006, 0.006, 0.06, 0.54]}}, "fermi_level_above_the_conduction_band_bottom_eV": {"300 K": [-0.19, -0.13, -0.07, -0.01], "600 K": [-0.42, -0.31, -0.19, -0.06], "900 K": [-0.67, -0.49, -0.31, -0.12]}, "conductivity_mass_in_electron_masses": {"300 K": [20, 20, 20, 23], "600 K": [39, 39, 39, 44], "900 K": [61, 61, 61, 68]}, "seebeck_mass_in_electron_masses": {"300 K": [7.7, 7.6, 7.5, 6.3], "600 K": [4.7, 4.7, 4.7, 4.1], "900 K": [3.7, 3.7, 3.7, 3.3]}, "highest_power_factor_over_relaxation_time_1e10_W_per_m_K2_s": {"300 K": 3.1, "600 K": 2.2, "900 K": 1.8}, "doping_at_that_power_factor_per_cm3": {"300 K": 6e+20, "600 K": 8e+20, "900 K": 1e+21}, "seebeck_coefficient_at_that_power_factor_microvolt_per_K": {"300 K": -202, "600 K": -204, "900 K": -205}, "gap_of_these_bands_eV": 2.76}, "structure": {"cell": {"a": 10.294, "c": 9.939}, "sites": [["La", "18f", 0.0482, 0.2566, 0.6486], ["Mo", "3a", 0, 0, 0], ["O", "18f", 0.0375, 0.2277, 0.4046], ["O", "18f", 0.0403, 0.1754, 0.8939]], "relaxed_in": "r²SCAN", "starting_structure": "a calculated one from the Alexandria database"}, "ground_state": {"method": "r²SCAN", "program": "dft", "energy_above_hull_meV_per_atom": 8, "magnetic_order": "none"}, "notes_on_the_results": {"notes": ["The electrons are so heavy that they may hop rather than move in bands, which the calculation assumes.", "The bands have a gap of 2.76 eV, against a gap of 2.78 eV without spin–orbit coupling. r²SCAN puts empty f bands too low and filled ones too high, so these results would be unreliable if the narrow f bands of La lay near a band edge, which this calculation doesn't tell.", "Within 0.3 eV of their bottom, the conduction bands have minima at the zone-boundary point k = (0.5, 0.5, 0) (one valley), at the zone-boundary point k = (0, 1, 0.5) (one valley, 0.10 eV higher) and at the zone-boundary point k = (0, 1, 0.5) (one valley, 0.20 eV higher). Here k is in the reciprocal axes of the conventional cell. Valleys with a barrier of under 15 meV between them count as one.", "The highest power factor is sought among the dopings of 10¹⁷ to 10²¹ per cm³ that give the coefficient the carriers' own sign, and leave the Fermi level within 0.5 eV of the gap. At 900 K it is still rising at one of those limits."], "on_the_method": {"known_error": "In our only tests with gaps over 1 eV in r²SCAN, on three oxides and TiCoSb, whose gaps reach 2.2 eV, it fell short of all 14 measured coefficients, typically by a third."}}, "run_times": {"this_property": ["r²SCAN+SOC single point with band energies, 2 runs (19 atoms, 54 k-points): 26 s (bands at 30 k-points) and 39 s (bands at 58 k-points) on 16 vCPUs (AMD EPYC).", "BoltzTraP2, band interpolation and Boltzmann transport (19 atoms, 20 bands, 48 irreducible k-points): 5 s on 4 vCPUs (AMD EPYC).", "BoltzTraP2, band interpolation and search for valleys (19 atoms, 20 bands, 48 irreducible k-points): 2 s on 4 vCPUs (AMD EPYC).", "Together these used 18 vCPU-minutes."]}}